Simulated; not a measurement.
{"formula": "W5Si3", "space_group": "I4/mcm", "property": "surface energy and work function", "of": {"face": "(1 1 0)", "terminations": ["2 Si, with 2 W at 1.01 Å beneath it as cut", "2 W, with Si at 0.11 Å beneath it as cut"]}, "method": {"name": "r²SCAN on a slab", "program": "dft", "known_error": "In our r²SCAN tests, work functions were 0.2 eV too low on average and up to 0.7 (37 faces of 16 crystals), and five elements' mean surface energies within 21% of measurement; compounds' are untested."}, "notes": ["The surface stress is rough: in our test on one face of a metal, it went from 0.8 to 1.9 N/m with the mesh and the thickness.", "The cut breaks 35.7 W–Si (2.53 to 2.58 Å) and 23.8 W–W (3.19 to 3.21 Å) bonds per nm², for the two new faces together.", "The slab's two sides differ, so its energy and stress are their means, and any pair of numbers is in the order of the terminations.", "The slab is bare and stoichiometric. A learned potential (PET-OMat) chose its cut and starting positions, from which r²SCAN relaxed it, with its middle held. A reconstruction may have been missed, and no other thickness was tried.", "The values leave out spin–orbit coupling."], "structure": {"cell": {"a": 9.621, "c": 4.937}, "sites": [["W", "4b", 0, 0.5, 0.25], ["W", "16k", 0.0755, 0.2236, 0], ["Si", "4a", 0, 0, 0.25], ["Si", "8h", 0.1678, 0.6678, 0]], "relaxed_in": "r²SCAN", "starting_structure": "a calculated one from the Materials Project", "slab": {"atoms": 32, "thickness_A": 13.6, "surface_cell": {"a": 4.94, "b": 7.24, "gamma": 70.1}}}, "values": {"mean_surface_energy_J_per_m2": 2.44, "work_function_eV": [4.78, 4.62], "mean_tensile_surface_stress_averaged_over_directions_N_per_m": 4.5, "outer_atoms_move_out_from_slab_middle_A": [{"Si": -0.02}, {"W": -0.22}]}, "ground_state": {"method": "r²SCAN", "program": "dft", "energy_above_hull_meV_per_atom": 20, "magnetic_order": "none"}, "notes_on_the_results": {"notes": ["Another cut of this face gives 2.35 J/m²."]}, "run_times": {"this_property": ["The learned potential PET-OMat, first guess at the structure, which DFT may not use (16 atoms): 8 s on 4 vCPUs (AMD EPYC).", "The learned potential PET-OMat, screening and relaxations of candidate slabs, 3 runs (at most 112 atoms): from 54 s (1 face) to 4.2 min (12 faces) on 16 vCPUs, summing to 7.0 min.", "r²SCAN relaxation in a fixed cell, 4 runs (cell with vacuum): from 7.1 min (32 atoms, 64 k-points, 5 steps) to 10 min (64 atoms, 20 k-points, 5 steps) on 16 vCPUs, summing to 36 min.", "r²SCAN single point, 8 runs: from 25 s (16 atoms, 960 k-points) to 3.6 min (64 atoms, 48 k-points, cell with vacuum) on 16 vCPUs, summing to 11 min.", "Together these used 14 vCPU-hours.", "These runs were for 4 cuts of its faces together."]}}